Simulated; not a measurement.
{"series": "Ions by the loss of F from SiFX, in the gas", "what_changes": "the ligand X", "about": "These values are gathered from the members' own records, and the series may have further members that aren't given here. A pair of members is compared in the methods that have both. The methods disagree on it if two put it in opposite orders, each by more than any stated margin, and it's otherwise too close to tell if one is within that margin. Signs are counted likewise. A percentage is null where the mean size is within the margin. Agreement between methods doesn't show that they're right.", "quantities": [{"quantity": "the threshold at 0 K of dissociative attachment, with the electron on what is lost, in eV", "methods_and_checks": ["A threshold is the least energy that an electron has to bring for the parts at rest, with no barrier or resonance calculated, and a negative one means that the step gives out energy. Single points in PySCF, in a triple-zeta basis with diffuse functions (quadruple zeta for CCSD(T)), on ωB97X-D3(BJ) structures, with a shared spin–orbit shift and, unless the value is vertical, zero-point energy. A member may never have been made. Each ion has the lowest form that any start reached. Other isomers weren't searched for, and may lie lower. Thresholds of attachment aren't checked against measurements."], "members": [{"member": "e⁻ + SiCpF → SiCp + F⁻ (X = Cp)", "ωB97M-V": 3.07, "PBE0-D3(BJ)": 2.88, "r²SCAN-D4": 2.9, "B2GP-PLYP-D3(BJ)": 2.93, "CCSD(T)": 2.97}, {"member": "e⁻ + SiHF → SiH + F⁻ (X = H)", "ωB97M-V": 2.88, "PBE0-D3(BJ)": 2.73, "r²SCAN-D4": 2.76, "B2GP-PLYP-D3(BJ)": 2.75, "CCSD(T)": 2.82}, {"member": "e⁻ + SiMeF → SiMe + F⁻ (X = Me)", "ωB97M-V": 3.05, "PBE0-D3(BJ)": 2.88, "r²SCAN-D4": 2.92, "B2GP-PLYP-D3(BJ)": 2.91, "CCSD(T)": 2.97}, {"member": "e⁻ + SiEtF → SiEt + F⁻ (X = Et)", "ωB97M-V": 3.04, "PBE0-D3(BJ)": 2.87, "r²SCAN-D4": 2.91, "B2GP-PLYP-D3(BJ)": 2.89, "CCSD(T)": 2.96}, {"member": "e⁻ + Si(CF3)F → Si(CF3) + F⁻ (X = CF3, trifluoromethyl)", "ωB97M-V": 2.99, "PBE0-D3(BJ)": 2.82, "r²SCAN-D4": 2.86, "B2GP-PLYP-D3(BJ)": 2.84, "CCSD(T)": 2.91}, {"member": "e⁻ + Si(vinyl)F → Si(vinyl) + F⁻ (X = vinyl, vinyl)", "ωB97M-V": 3.0, "PBE0-D3(BJ)": 2.83, "r²SCAN-D4": 2.82, "B2GP-PLYP-D3(BJ)": 2.91, "CCSD(T)": 2.95}, {"member": "e⁻ + Si(SiH3)F → Si(SiH3) + F⁻ (X = SiH3, silyl)", "ωB97M-V": 2.7, "PBE0-D3(BJ)": 2.55, "r²SCAN-D4": 2.58, "B2GP-PLYP-D3(BJ)": 2.56, "CCSD(T)": 2.62}, {"member": "e⁻ + SiF2 → SiF + F⁻ (X = F)", "ωB97M-V": 3.33, "PBE0-D3(BJ)": 3.17, "r²SCAN-D4": 3.23, "B2GP-PLYP-D3(BJ)": 3.19, "CCSD(T)": 3.28}, {"member": "e⁻ + SiFCl → SiCl + F⁻ (X = Cl)", "ωB97M-V": 3.07, "PBE0-D3(BJ)": 2.91, "r²SCAN-D4": 2.96, "B2GP-PLYP-D3(BJ)": 2.92, "CCSD(T)": 3.0}, {"member": "e⁻ + SiFBr → SiBr + F⁻ (X = Br)", "ωB97M-V": 3.0, "PBE0-D3(BJ)": 2.83, "r²SCAN-D4": 2.88, "B2GP-PLYP-D3(BJ)": 2.84, "CCSD(T)": 2.91}, {"member": "e⁻ + SiFI → SiI + F⁻ (X = I)", "ωB97M-V": 2.88, "PBE0-D3(BJ)": 2.71, "r²SCAN-D4": 2.76, "B2GP-PLYP-D3(BJ)": 2.72, "CCSD(T)": 2.77}, {"member": "e⁻ + SiF(NCO) → Si(NCO) + F⁻ (X = NCO, isocyanato)", "ωB97M-V": 3.06, "PBE0-D3(BJ)": 2.89, "r²SCAN-D4": 2.93, "B2GP-PLYP-D3(BJ)": 2.92, "CCSD(T)": 3.01}, {"member": "e⁻ + SiF(NH2) → Si(NH2) + F⁻ (X = NH2, amido)", "ωB97M-V": 3.06, "PBE0-D3(BJ)": 2.89, "r²SCAN-D4": 2.93, "B2GP-PLYP-D3(BJ)": 2.92, "CCSD(T)": 2.99}, {"member": "e⁻ + SiF(NHMe) → Si(NHMe) + F⁻ (X = NHMe, methylamido)", "ωB97M-V": 3.05, "PBE0-D3(BJ)": 2.88, "r²SCAN-D4": 2.91, "B2GP-PLYP-D3(BJ)": 2.91, "CCSD(T)": 2.97}, {"member": "e⁻ + SiF(NMe2) → Si(NMe2) + F⁻ (X = NMe2, dimethylamido)", "ωB97M-V": 3.07, "PBE0-D3(BJ)": 2.89, "r²SCAN-D4": 2.93, "B2GP-PLYP-D3(BJ)": 2.92, "CCSD(T)": 2.98}, {"member": "e⁻ + SiF(OH) → Si(OH) + F⁻ (X = OH, hydroxo)", "ωB97M-V": 3.26, "PBE0-D3(BJ)": 3.09, "r²SCAN-D4": 3.14, "B2GP-PLYP-D3(BJ)": 3.12, "CCSD(T)": 3.19}, {"member": "e⁻ + SiF(OMe) → Si(OMe) + F⁻ (X = OMe, methoxo)", "ωB97M-V": 3.25, "PBE0-D3(BJ)": 3.08, "r²SCAN-D4": 3.13, "B2GP-PLYP-D3(BJ)": 3.1, "CCSD(T)": 3.18}, {"member": "e⁻ + SiF(OEt) → Si(OEt) + F⁻ (X = OEt, ethoxo)", "ωB97M-V": 3.24, "PBE0-D3(BJ)": 3.07, "r²SCAN-D4": 3.11, "B2GP-PLYP-D3(BJ)": 3.09, "CCSD(T)": 3.17}, {"member": "e⁻ + SiF(OSiH3) → Si(OSiH3) + F⁻ (X = OSiH3, siloxo)", "ωB97M-V": 3.28, "PBE0-D3(BJ)": 3.12, "r²SCAN-D4": 3.17, "B2GP-PLYP-D3(BJ)": 3.14, "CCSD(T)": 3.21}, {"member": "e⁻ + SiF(SH) → Si(SH) + F⁻ (X = SH, sulfanyl)", "ωB97M-V": 2.87, "PBE0-D3(BJ)": 2.69, "r²SCAN-D4": 2.72, "B2GP-PLYP-D3(BJ)": 2.72, "CCSD(T)": 2.78}], "agreement": {"margin": 0.05, "all methods": {"on_each_member's_sign": {"agree": 20, "disagree": 0}, "on_each_pair's_order": {"agree": 131, "disagree": 1, "too_close_to_tell": 58}}, "PBE0-D3(BJ) against ωB97M-V": {"on_each_member's_sign": {"agree": 20, "disagree": 0}, "on_each_pair's_order": {"agree": 140, "disagree": 0, "too_close_to_tell": 50}, "mean_difference": -0.168, "mean_absolute_difference_as_percent_of_the_mean_size": 5.5, "mean_absolute_difference_in_changes_between_members_as_percent_of_their_mean_size": 5.4}, "r²SCAN-D4 against ωB97M-V": {"on_each_member's_sign": {"agree": 20, "disagree": 0}, "on_each_pair's_order": {"agree": 136, "disagree": 0, "too_close_to_tell": 54}, "mean_difference": -0.13, "mean_absolute_difference_as_percent_of_the_mean_size": 4.3, "mean_absolute_difference_in_changes_between_members_as_percent_of_their_mean_size": 11.5}, "B2GP-PLYP-D3(BJ) against ωB97M-V": {"on_each_member's_sign": {"agree": 20, "disagree": 0}, "on_each_pair's_order": {"agree": 137, "disagree": 0, "too_close_to_tell": 53}, "mean_difference": -0.142, "mean_absolute_difference_as_percent_of_the_mean_size": 4.7, "mean_absolute_difference_in_changes_between_members_as_percent_of_their_mean_size": 7.4}, "CCSD(T) against ωB97M-V": {"on_each_member's_sign": {"agree": 20, "disagree": 0}, "on_each_pair's_order": {"agree": 138, "disagree": 0, "too_close_to_tell": 52}, "mean_difference": -0.0755, "mean_absolute_difference_as_percent_of_the_mean_size": 2.5, "mean_absolute_difference_in_changes_between_members_as_percent_of_their_mean_size": 10.3}}}, {"quantity": "the threshold at 0 K of dissociative ionisation, in eV", "methods_and_checks": ["A threshold is the least energy that an electron has to bring for the parts at rest, with no barrier or resonance calculated, and a negative one means that the step gives out energy. Single points in PySCF, in a triple-zeta basis with diffuse functions (quadruple zeta for CCSD(T)), on ωB97X-D3(BJ) structures, with a shared spin–orbit shift and, unless the value is vertical, zero-point energy. A member may never have been made. Each ion has the lowest form that any start reached. Other isomers weren't searched for, and may lie lower. The check that follows covers only the members that are marked as within it. On 16 measured thresholds of dissociative ionisation (of halomethanes, three hydrides and three carbonyls), ωB97M-V is off by a mean of 0.25 eV (2.1%), which passes the limit of 3% that was set beforehand, as do its trends."], "members": [{"member": "e⁻ + SiCpF → SiCp⁺ (rearranged) + F + 2 e⁻ (X = Cp)", "note": "SiCp⁺ has 2 new Si–C contacts at a bonding distance (2.14 Å). So this value isn't comparable with an intact ion's.", "ωB97M-V": 11.18, "PBE0-D3(BJ)": 11.11, "r²SCAN-D4": 11.29, "B2GP-PLYP-D3(BJ)": 11.23, "CCSD(T)": 11.26}, {"member": "e⁻ + SiHF → SiH⁺ + F + 2 e⁻ (X = H)", "ωB97M-V": 13.95, "PBE0-D3(BJ)": 14.03, "r²SCAN-D4": 14.26, "B2GP-PLYP-D3(BJ)": 13.97, "CCSD(T)": 14.08}, {"member": "e⁻ + SiMeF → SiMe⁺ + F + 2 e⁻ (X = Me)", "ωB97M-V": 13.17, "PBE0-D3(BJ)": 13.2, "r²SCAN-D4": 13.38, "B2GP-PLYP-D3(BJ)": 13.21, "CCSD(T)": 13.33}, {"member": "e⁻ + SiEtF → SiEt⁺ + F + 2 e⁻ (X = Et)", "ωB97M-V": 12.95, "PBE0-D3(BJ)": 12.9, "r²SCAN-D4": 13.05, "B2GP-PLYP-D3(BJ)": 13.02, "CCSD(T)": 13.13}, {"member": "e⁻ + Si(CF3)F → Si(CF3)⁺ (rearranged) + F + 2 e⁻ (X = CF3, trifluoromethyl)", "note": "Si(CF3)⁺ has 1 stretched or broken C–F bond (2.72 Å) and 1 new Si–F contact at a bonding distance (1.57 Å). So this value isn't comparable with an intact ion's.", "ωB97M-V": 12.7, "PBE0-D3(BJ)": 12.83, "r²SCAN-D4": 12.91, "B2GP-PLYP-D3(BJ)": 12.75, "CCSD(T)": 12.84}, {"member": "e⁻ + Si(vinyl)F → Si(vinyl)⁺ + F + 2 e⁻ (X = vinyl, vinyl)", "ωB97M-V": 12.91, "PBE0-D3(BJ)": 12.91, "r²SCAN-D4": 13.07, "B2GP-PLYP-D3(BJ)": 12.99, "CCSD(T)": 13.1}, {"member": "e⁻ + Si(SiH3)F → Si(SiH3)⁺ + F + 2 e⁻ (X = SiH3, silyl)", "ωB97M-V": 13.53, "PBE0-D3(BJ)": 13.54, "r²SCAN-D4": 13.74, "B2GP-PLYP-D3(BJ)": 13.52, "CCSD(T)": 13.61}, {"member": "e⁻ + SiF2 → SiF⁺ + F + 2 e⁻ (X = F)", "ωB97M-V": 13.83, "PBE0-D3(BJ)": 13.92, "r²SCAN-D4": 14.08, "B2GP-PLYP-D3(BJ)": 13.88, "CCSD(T)": 13.98}, {"member": "e⁻ + SiFCl → SiCl⁺ + F + 2 e⁻ (X = Cl)", "ωB97M-V": 13.53, "PBE0-D3(BJ)": 13.57, "r²SCAN-D4": 13.73, "B2GP-PLYP-D3(BJ)": 13.55, "CCSD(T)": 13.64}, {"member": "e⁻ + SiFBr → SiBr⁺ + F + 2 e⁻ (X = Br)", "ωB97M-V": 13.44, "PBE0-D3(BJ)": 13.45, "r²SCAN-D4": 13.6, "B2GP-PLYP-D3(BJ)": 13.43, "CCSD(T)": 13.52}, {"member": "e⁻ + SiFI → SiI⁺ + F + 2 e⁻ (X = I)", "ωB97M-V": 13.3, "PBE0-D3(BJ)": 13.26, "r²SCAN-D4": 13.4, "B2GP-PLYP-D3(BJ)": 13.23, "CCSD(T)": 13.3}, {"member": "e⁻ + SiF(NCO) → Si(NCO)⁺ + F + 2 e⁻ (X = NCO, isocyanato)", "ωB97M-V": 13.12, "PBE0-D3(BJ)": 13.17, "r²SCAN-D4": 13.32, "B2GP-PLYP-D3(BJ)": 13.15, "CCSD(T)": 13.25}, {"member": "e⁻ + SiF(NH2) → Si(NH2)⁺ + F + 2 e⁻ (X = NH2, amido)", "ωB97M-V": 13.02, "PBE0-D3(BJ)": 13.07, "r²SCAN-D4": 13.24, "B2GP-PLYP-D3(BJ)": 13.06, "CCSD(T)": 13.16}, {"member": "e⁻ + SiF(NHMe) → Si(NHMe)⁺ + F + 2 e⁻ (X = NHMe, methylamido)", "ωB97M-V": 12.83, "PBE0-D3(BJ)": 12.86, "r²SCAN-D4": 13.02, "B2GP-PLYP-D3(BJ)": 12.84, "CCSD(T)": 12.94}, {"member": "e⁻ + SiF(NMe2) → Si(NMe2)⁺ + F + 2 e⁻ (X = NMe2, dimethylamido)", "ωB97M-V": 12.64, "PBE0-D3(BJ)": 12.65, "r²SCAN-D4": 12.8, "B2GP-PLYP-D3(BJ)": 12.62, "CCSD(T)": 12.73}, {"member": "e⁻ + SiF(OH) → Si(OH)⁺ + F + 2 e⁻ (X = OH, hydroxo)", "ωB97M-V": 13.02, "PBE0-D3(BJ)": 13.09, "r²SCAN-D4": 13.23, "B2GP-PLYP-D3(BJ)": 13.06, "CCSD(T)": 13.16}, {"member": "e⁻ + SiF(OMe) → Si(OMe)⁺ + F + 2 e⁻ (X = OMe, methoxo)", "ωB97M-V": 12.61, "PBE0-D3(BJ)": 12.65, "r²SCAN-D4": 12.79, "B2GP-PLYP-D3(BJ)": 12.61, "CCSD(T)": 12.73}, {"member": "e⁻ + SiF(OEt) → Si(OEt)⁺ + F + 2 e⁻ (X = OEt, ethoxo)", "ωB97M-V": 12.49, "PBE0-D3(BJ)": 12.51, "r²SCAN-D4": 12.64, "B2GP-PLYP-D3(BJ)": 12.48, "CCSD(T)": 12.6}, {"member": "e⁻ + SiF(OSiH3) → Si(OSiH3)⁺ + F + 2 e⁻ (X = OSiH3, siloxo)", "ωB97M-V": 12.67, "PBE0-D3(BJ)": 12.71, "r²SCAN-D4": 12.87, "B2GP-PLYP-D3(BJ)": 12.67, "CCSD(T)": 12.78}], "agreement": {"margin": 0.05, "all methods": {"on_each_member's_sign": {"agree": 19, "disagree": 0}, "on_each_pair's_order": {"agree": 156, "disagree": 0, "too_close_to_tell": 15}}, "PBE0-D3(BJ) against ωB97M-V": {"on_each_member's_sign": {"agree": 19, "disagree": 0}, "on_each_pair's_order": {"agree": 161, "disagree": 0, "too_close_to_tell": 10}, "mean_difference": 0.0284, "mean_absolute_difference_as_percent_of_the_mean_size": 0.3, "mean_absolute_difference_in_changes_between_members_as_percent_of_their_mean_size": 8.5}, "r²SCAN-D4 against ωB97M-V": {"on_each_member's_sign": {"agree": 19, "disagree": 0}, "on_each_pair's_order": {"agree": 161, "disagree": 0, "too_close_to_tell": 10}, "mean_difference": 0.186, "mean_absolute_difference_as_percent_of_the_mean_size": 1.4, "mean_absolute_difference_in_changes_between_members_as_percent_of_their_mean_size": 8.8}, "B2GP-PLYP-D3(BJ) against ωB97M-V": {"on_each_member's_sign": {"agree": 19, "disagree": 0}, "on_each_pair's_order": {"agree": 161, "disagree": 0, "too_close_to_tell": 10}, "mean_difference": 0.02, "mean_absolute_difference_as_percent_of_the_mean_size": 0.3, "mean_absolute_difference_in_changes_between_members_as_percent_of_their_mean_size": 6.3}, "CCSD(T) against ωB97M-V": {"on_each_member's_sign": {"agree": 19, "disagree": 0}, "on_each_pair's_order": {"agree": 159, "disagree": 0, "too_close_to_tell": 12}, "mean_difference": 0.118, "mean_absolute_difference_as_percent_of_the_mean_size": 0.9, "mean_absolute_difference_in_changes_between_members_as_percent_of_their_mean_size": 7.3}}}, {"quantity": "the threshold at 0 K of dissociative attachment, with the electron on what remains, in eV", "methods_and_checks": ["A threshold is the least energy that an electron has to bring for the parts at rest, with no barrier or resonance calculated, and a negative one means that the step gives out energy. Single points in PySCF, in a triple-zeta basis with diffuse functions (quadruple zeta for CCSD(T)), on ωB97X-D3(BJ) structures, with a shared spin–orbit shift and, unless the value is vertical, zero-point energy. A member may never have been made. Each ion has the lowest form that any start reached. Other isomers weren't searched for, and may lie lower. Thresholds of attachment aren't checked against measurements."], "members": [{"note": "The methods disagree on the spin of SiCp⁻: the triplet is lower in r²SCAN-D4, by up to 0.04 eV. The relaxed SiCp⁻ is taken as the singlet in every method.", "ωB97M-V": 5.73, "PBE0-D3(BJ)": 5.5, "r²SCAN-D4": 5.58, "B2GP-PLYP-D3(BJ)": 5.7, "CCSD(T)": 5.55}, {"ωB97M-V": 5.09, "PBE0-D3(BJ)": 4.61, "r²SCAN-D4": 4.59, "B2GP-PLYP-D3(BJ)": 4.96, "CCSD(T)": 4.91}, {"ωB97M-V": 5.68, "PBE0-D3(BJ)": 5.2, "r²SCAN-D4": 5.21, "B2GP-PLYP-D3(BJ)": 5.51, "CCSD(T)": 5.48}, {"ωB97M-V": 5.61, "PBE0-D3(BJ)": 5.13, "r²SCAN-D4": 5.12, "B2GP-PLYP-D3(BJ)": 5.43, "CCSD(T)": 5.4}, {"ωB97M-V": 4.57, "PBE0-D3(BJ)": 4.1, "r²SCAN-D4": 4.1, "B2GP-PLYP-D3(BJ)": 4.38, "CCSD(T)": 4.36}, {"ωB97M-V": 5.37, "PBE0-D3(BJ)": 4.87, "r²SCAN-D4": 4.83, "B2GP-PLYP-D3(BJ)": 5.23, "CCSD(T)": 5.19}, {"ωB97M-V": 4.39, "PBE0-D3(BJ)": 3.93, "r²SCAN-D4": 3.91, "B2GP-PLYP-D3(BJ)": 4.25, "CCSD(T)": 4.21}, {"ωB97M-V": 5.92, "PBE0-D3(BJ)": 5.44, "r²SCAN-D4": 5.49, "B2GP-PLYP-D3(BJ)": 5.78, "CCSD(T)": 5.79}, {"ωB97M-V": 5.3, "PBE0-D3(BJ)": 4.83, "r²SCAN-D4": 4.88, "B2GP-PLYP-D3(BJ)": 5.11, "CCSD(T)": 5.11}, {"ωB97M-V": 5.1, "PBE0-D3(BJ)": 4.64, "r²SCAN-D4": 4.7, "B2GP-PLYP-D3(BJ)": 4.91, "CCSD(T)": 4.9}, {"ωB97M-V": 4.8, "PBE0-D3(BJ)": 4.36, "r²SCAN-D4": 4.42, "B2GP-PLYP-D3(BJ)": 4.63, "CCSD(T)": 4.6}, {"ωB97M-V": 5.24, "PBE0-D3(BJ)": 4.76, "r²SCAN-D4": 4.83, "B2GP-PLYP-D3(BJ)": 5.06, "CCSD(T)": 5.06}, {"note": "The singlet of Si(NH2)⁻ lies too close to its triplet to be sure of its spin.", "ωB97M-V": 6.47, "PBE0-D3(BJ)": 6.01, "r²SCAN-D4": 6.05, "B2GP-PLYP-D3(BJ)": 6.32, "CCSD(T)": 6.3}, {"note": "The methods disagree on the spin of Si(NHMe)⁻: the singlet is lower in ωB97M-V, by up to 0.05 eV. The relaxed Si(NHMe)⁻ is taken as the triplet in every method.", "ωB97M-V": 6.42, "PBE0-D3(BJ)": 5.96, "r²SCAN-D4": 6.0, "B2GP-PLYP-D3(BJ)": 6.28, "CCSD(T)": 6.26}, {"note": "The singlet of Si(NMe2)⁻ lies too close to its triplet to be sure of its spin.", "ωB97M-V": 6.35, "PBE0-D3(BJ)": 5.88, "r²SCAN-D4": 5.92, "B2GP-PLYP-D3(BJ)": 6.21, "CCSD(T)": 6.18}, {"ωB97M-V": 6.28, "PBE0-D3(BJ)": 5.8, "r²SCAN-D4": 5.84, "B2GP-PLYP-D3(BJ)": 6.13, "CCSD(T)": 6.12}, {"ωB97M-V": 6.22, "PBE0-D3(BJ)": 5.73, "r²SCAN-D4": 5.78, "B2GP-PLYP-D3(BJ)": 6.07, "CCSD(T)": 6.06}, {"ωB97M-V": 6.23, "PBE0-D3(BJ)": 5.74, "r²SCAN-D4": 5.78, "B2GP-PLYP-D3(BJ)": 6.08, "CCSD(T)": 6.07}, {"ωB97M-V": 5.96, "PBE0-D3(BJ)": 5.47, "r²SCAN-D4": 5.49, "B2GP-PLYP-D3(BJ)": 5.81, "CCSD(T)": 5.79}]}]}